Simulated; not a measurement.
{"formula": "Y2Pt3AgSi4", "space_group": "P-4m2", "property": "plasma frequency and Fermi velocity", "method": {"name": "r²SCAN", "program": "The DFT code and BoltzTraP2 26.3.1", "known_error": "In our tests on 28 metals, its plasma frequencies missed the measured ones by 13% in the median and were mostly too high, most of all in the magnets Fe and FeSn, at 1.7 and 2.6 times the measured."}, "notes": ["BoltzTraP2 interpolated the bands from 300 irreducible k-points. The sums over the Fermi surface are at 300 K, without spin–orbit coupling. The plasma frequency is Drude's, unscreened. All electrons are taken to have one mean free path λ, which isn't calculated. Correlations that make electrons heavier are left out."], "structure": {"cell": {"a": 4.186, "c": 9.958}, "sites": [["Y", "2g", 0, 0.5, 0.2541], ["Pt", "1a", 0, 0, 0], ["Pt", "2g", 0, 0.5, 0.6208], ["Ag", "1b", 0.5, 0.5, 0], ["Si", "1c", 0.5, 0.5, 0.5], ["Si", "1d", 0, 0, 0.5], ["Si", "2g", 0, 0.5, 0.8595]], "relaxed_in": "r²SCAN", "starting_structure": "a calculated one from the Alexandria database"}, "values": {"plasma_frequency_eV": 5.17, "rms_fermi_velocity_1e5_m_per_s": 7.32, "resistivity_times_mean_free_path_1e-16_ohm_m2": 13.7, "lowest_plasma_frequency_eV": 4.02, "highest_plasma_frequency_eV": 5.65, "resistivity_times_mean_free_path_along_best_axis_1e-16_ohm_m2": 11.6, "resistivity_times_mean_free_path_along_worst_axis_1e-16_ohm_m2": 21.8}, "ground_state": {"method": "r²SCAN", "program": "dft", "energy_above_hull_meV_per_atom": 17, "magnetic_order": "none"}, "notes_on_the_results": {"notes": ["The plasma frequency is 5.65 eV in the ab plane and 4.02 along c, with a root mean square of 5.17. On their own k-mesh, these sums have 0.33 states per eV and atom at the Fermi level.", "The resistivity times λ is 11.6 × 10⁻¹⁶ Ω m² in the ab plane and 21.8 along c, with a harmonic mean of 13.7."]}, "run_times": {"this_property": ["r²SCAN single point with band energies (10 atoms, 256 k-points, bands at 56 k-points): 24 s on 4 vCPUs (AMD EPYC).", "r²SCAN single point with band energies, 4 runs (10 atoms, 256 k-points): from 9 s (bands at 126 k-points) to 20 s (bands at 320 k-points) on 16 vCPUs (AMD EPYC), summing to 57 s.", "BoltzTraP2, band interpolation and Boltzmann transport, 3 runs (10 atoms, 6 bands): from 5 s (56 irreducible k-points) to 6 s (300 irreducible k-points) on 4 vCPUs (AMD EPYC), summing to 16 s.", "Together these used 18 vCPU-minutes."]}}